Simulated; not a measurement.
{"material": "amorphous SiO₂/largely crystalline HfO₂ with an oxide layer of 75% Dy and 25% Sn", "family": "dipole layers between amorphous silica and largely crystalline hafnia", "design": {"dopant": "Dy", "codopant": "Sn", "share": 25}, "added_cations_1e14_per_cm2": {"Dy": 5.44, "Sn": 1.81}, "method": "Learned potentials made this structure. NEP89 quenched the two films, and PET-MAD relaxed them, and then, with every mass set to 25 u, melted the middle of the stack at 5000 K, held it at 3200 K for 4.5 ps, cooled it to 1400 K in 9 ps and then to 100 K, and relaxed it. r²SCAN in our DFT code at 500 eV (PAW, Γ point, dipole correction) then relaxed it for up to 12 steps, towards 0.12 eV/Å. Atoms tagged 0 stayed where the potentials put them, and those tagged 2 moved as one body. The undoped stacks' and crystalline oxides' values were calculated beforehand in our DFT code, with the same PAW files. A threshold shift is the vacuum step of a blank, which is the same stack with a layer of HfO₂, less this stack's. The learned potential is poor for open 4f shells, so it melted Y in place of Dy, and only the DFT relaxation tells the two apart. There Dy is trivalent, with its 4f electrons held in the core, so their levels are left out of the gap.", "check_against_measurements": "This method missed its check: for six elements, differences between mean shifts were 0.32 V off, where 0.25 was allowed and predicting no change gives 0.44. That supports a large change's direction, and not its size. The other quantities are unchecked. Measured with Dy alone, in other stacks: about −0.25 V from a 1 nm cap, of which an unknown share reached the interface (Van Elshocht et al., Journal of Vacuum Science and Technology B 27, 209, 2009). No measured shift was compared for Sn.", "limits": "There is no silicon channel, gate metal or fixed charge, and the layer was put at the interface by hand. The potentials have no explicit long-range electrostatics. PET-MAD's energies favour large dipoles more than r²SCAN's do, so it probably exaggerates differences between layers. The slab's free faces can set its gap. The melt's height is fixed by an assumed volume for each oxide, which the added thickness mostly repeats.", "note": "This is one small glass. Its step scatters from glass to glass by 0.6 to 1.2 V, depending on the layer, so only the mean of many is a prediction. A state's shares are as our DFT code divides it among the atoms, and another division would give other shares.", "caution": "Some of these results are doubtful; see the notes after them.", "zero_of_the_shifts": "The blank only adds HfO₂ to HfO₂, which should shift nothing, yet its vacuum step lies 0.26 ± 0.05 V from that of the stack with no layer, for an unknown cause. So the zero of these shifts is unsure by about that much, and those from the blank were mostly more negative than the measured ones. This layer's mean shift is negative from the blank and positive from the stack with no layer, so the calculation doesn't show which way it moves a threshold.", "threshold_shift_of_all_cells_V": {"mean": -0.245, "standard_error": 0.073, "cells": 123, "mean_from_the_stack_with_no_layer": 0.01}, "r2SCAN": {"vacuum_step_hafnia_less_silica_eV": -0.792, "slab_gap_eV": 3.679, "highest_filled_state_shares": {"O": 0.95, "Si": 0.0, "Hf": 0.05, "Dy": 0.0, "Sn": 0.0}, "lowest_empty_state_shares": {"O": 0.58, "Si": 0.02, "Hf": 0.12, "Dy": 0.07, "Sn": 0.21}, "threshold_shift_V": -0.497, "largest_force_left_eV_per_angstrom": 0.059, "dopants": {"Dy": {"effective_coordination_number": 5.33, "oxygen_bond_angstrom": 2.281, "share_of_its_oxygens_on_Si": 0.44, "share_of_its_oxygens_on_Hf": 0.6}, "Sn": {"effective_coordination_number": 5.1, "oxygen_bond_angstrom": 2.04, "share_of_its_oxygens_on_Si": 0.18, "share_of_its_oxygens_on_Hf": 0.82}}, "Si_O_Si_bridges": 42, "oxygens_on_one_Si": 12, "O_O_bonds": 0}, "structure_from_the_learned_potentials": {"cell_angstrom": [10.5, 10.5, 29.0], "elements": "O O O Si O Si Si Si Si O O O Si O O Si O O Si O Si O O Si O Si O Si O Si O O O O O Si O O Si O Si O O O O O O Si O O O O O O O Si O Si Si Si Si O Si O O O O O Si O O O O Hf O Hf Hf O O O O O O O O O Hf Hf O O O Hf O Hf O O O O Hf O Hf O O O Hf O Hf Hf O O O O Hf Hf Hf O Hf Hf O Hf O O O Hf Hf Hf O O O Hf O Hf O O O O O O O O Hf O O O Dy Dy O Dy O Dy Dy Sn Sn O O O O Dy O O O O O O O", "tags": "101001111001011111000011000010001111110101010010000100011110101101010100221221221222211121211122222122112111212212211112111122121221112121111222111111111111111111111", "positions_angstrom": [[2.932, 5.399, 10.092], [8.64, 5.703, 7.485], [2.619, 9.959, 9.02], [5.654, 4.928, 6.675], [6.681, 10.021, 8.784], [6.08, 1.019, 9.09], [9.519, 6.72, 14.249], [3.355, 6.386, 11.341], [1.686, 4.86, 9.208], [6.353, 4.644, 8.121], [8.553, 8.902, 7.366], [0.675, 2.334, 12.341], [1.719, 0.686, 8.466], [7.468, 1.018, 12.64], [7.392, 6.177, 11.861], [10.219, 8.785, 10.759], [4.707, 1.06, 9.964], [0.849, 8.366, 9.694], [2.967, 1.622, 5.896], [2.766, 3.223, 5.586], [8.082, 9.222, 8.864], [2.188, 3.916, 7.954], [7.596, 7.714, 9.504], [1.335, 2.567, 10.891], [8.873, 7.211, 5.338], [7.969, 4.474, 8.331], [9.904, 9.843, 5.325], [2.728, 4.519, 6.539], [9.304, 5.32, 13.405], [0.227, 0.651, 5.866], [0.451, 7.987, 6.707], [4.494, 1.259, 5.403], [7.866, 3.53, 12.164], [9.179, 9.754, 9.894], [8.352, 5.044, 9.817], [2.417, 8.402, 9.308], [1.17, 1.434, 9.776], [6.681, 1.825, 15.216], [8.563, 2.838, 5.944], [2.944, 2.736, 11.263], [8.208, 5.837, 5.914], [7.143, 1.852, 10.079], [2.876, 1.287, 7.491], [1.629, 6.421, 18.029], [8.455, 3.114, 7.557], [5.592, 3.574, 5.809], [0.148, 9.645, 12.018], [9.53, 8.482, 6.153], [0.432, 0.506, 7.482], [6.58, 5.996, 5.867], [1.726, 0.815, 5.204], [3.222, 7.86, 10.601], [4.114, 5.325, 6.8], [0.811, 6.047, 8.493], [7.326, 1.817, 5.528], [8.227, 6.568, 10.476], [3.86, 0.567, 12.416], [4.22, 1.712, 11.37], [7.226, 0.651, 14.234], [1.43, 6.865, 7.241], [7.011, 2.258, 11.673], [1.761, 5.754, 6.09], [7.757, 4.948, 12.94], [0.808, 3.952, 10.228], [8.563, 4.352, 5.258], [9.536, 7.321, 11.095], [5.712, 1.647, 7.642], [4.792, 6.272, 11.985], [5.797, 2.002, 6.071], [6.114, 9.917, 14.319], [2.737, 7.598, 7.872], [9.898, 2.016, 5.562], [8.176, 3.002, 21.982], [9.65, 10.001, 23.367], [4.316, 1.199, 19.541], [9.652, 3.001, 23.367], [1.813, 8.251, 22.264], [6.976, 6.149, 17.944], [0.446, 4.749, 23.734], [2.926, 6.501, 21.979], [6.647, 5.057, 14.129], [5.647, 6.503, 21.785], [8.505, 1.252, 23.795], [3.254, 4.751, 23.793], [8.174, 6.504, 21.983], [6.825, 1.321, 20.21], [8.083, 4.4, 18.472], [0.342, 6.723, 19.595], [0.445, 8.252, 23.737], [1.504, 4.699, 20.125], [5.646, 10.001, 21.786], [5.73, 6.422, 19.629], [2.313, 5.988, 12.605], [7.683, 7.218, 16.351], [0.399, 3.0, 21.779], [5.694, 1.25, 23.742], [2.928, 3.001, 21.978], [8.505, 8.253, 23.796], [4.4, 3.0, 23.369], [9.783, 5.49, 18.402], [7.063, 1.252, 22.271], [3.252, 1.252, 23.792], [0.298, 7.642, 13.974], [4.201, 0.292, 15.996], [7.064, 4.752, 22.269], [4.382, 4.56, 19.957], [2.96, 4.833, 18.597], [5.418, 2.806, 19.607], [0.397, 10.0, 21.78], [6.921, 4.792, 20.147], [0.397, 6.502, 21.78], [8.506, 4.754, 23.794], [5.673, 10.224, 19.648], [7.061, 8.252, 22.272], [1.815, 4.749, 22.264], [6.512, 0.327, 17.874], [0.397, 2.813, 19.64], [5.734, 9.551, 16.537], [8.105, 7.53, 14.251], [4.397, 10.0, 23.37], [1.846, 8.248, 20.022], [4.662, 9.052, 18.181], [1.487, 1.212, 20.19], [2.803, 8.207, 17.933], [1.814, 1.251, 22.263], [9.65, 6.502, 23.367], [6.476, 8.245, 20.108], [5.694, 4.75, 23.739], [1.656, 5.355, 15.198], [4.397, 6.5, 23.369], [5.649, 3.0, 21.785], [3.653, 10.214, 14.154], [8.953, 3.525, 16.762], [7.772, 9.04, 16.776], [3.252, 8.251, 23.791], [0.784, 2.887, 15.345], [0.445, 1.252, 23.735], [6.57, 3.109, 17.88], [9.013, 3.11, 19.586], [9.88, 8.406, 19.246], [0.195, 4.515, 16.495], [2.925, 10.001, 21.98], [8.174, 10.002, 21.983], [5.693, 8.251, 23.744], [2.421, 1.677, 16.559], [2.03, 3.728, 13.738], [5.449, 2.608, 11.946], [0.014, 0.566, 13.554], [1.326, 3.465, 17.888], [8.33, 1.338, 17.151], [5.443, 3.46, 15.801], [2.175, 7.121, 14.345], [0.568, 10.028, 19.439], [3.716, 8.286, 13.623], [1.875, 10.011, 17.885], [1.85, 0.312, 14.639], [3.61, 2.837, 14.84], [5.896, 7.337, 13.476], [8.721, 0.428, 14.865], [3.935, 3.413, 17.522], [4.109, 6.549, 18.448], [2.718, 8.059, 15.998], [10.078, 1.027, 18.448], [9.52, 6.217, 15.836], [5.813, 7.567, 15.739]]}, "structure_after_r2SCAN": {"cell_angstrom": [10.5, 10.5, 29.0], "elements": "O O O Si O Si Si Si Si O O O Si O O Si O O Si O Si O O Si O Si O Si O Si O O O O O Si O O Si O Si O O O O O O Si O O O O O O O Si O Si Si Si Si O Si O O O O O Si O O O O Hf O Hf Hf O O O O O O O O O Hf Hf O O O Hf O Hf O O O O Hf O Hf O O O Hf O Hf Hf O O O O Hf Hf Hf O Hf Hf O Hf O O O Hf Hf Hf O O O Hf O Hf O O O O O O O O Hf O O O Dy Dy O Dy O Dy Dy Sn Sn O O O O Dy O O O O O O O", "tags": "101001111001011111000011000010001111110101010010000100011110101101010100221221221222211121211122222122112111212212211112111122121221112121111222111111111111111111111", "positions_angstrom": [[3.003, 5.361, 9.969], [8.64, 5.703, 7.485], [2.604, 9.959, 9.037], [5.654, 4.928, 6.675], [6.681, 10.021, 8.784], [6.064, 1.005, 9.066], [9.552, 6.647, 14.07], [3.434, 6.31, 11.226], [1.693, 4.865, 9.182], [6.353, 4.644, 8.121], [8.553, 8.902, 7.366], [0.621, 2.352, 12.242], [1.719, 0.686, 8.466], [7.481, 0.917, 12.443], [7.414, 6.131, 11.808], [10.223, 8.802, 10.768], [4.692, 1.014, 9.933], [0.857, 8.351, 9.716], [2.967, 1.622, 5.896], [2.766, 3.223, 5.586], [8.082, 9.222, 8.864], [2.188, 3.916, 7.954], [7.599, 7.707, 9.493], [1.308, 2.579, 10.823], [8.873, 7.211, 5.338], [7.969, 4.474, 8.331], [9.904, 9.843, 5.325], [2.728, 4.519, 6.539], [9.31, 5.207, 13.304], [0.227, 0.651, 5.866], [0.451, 7.987, 6.707], [4.494, 1.259, 5.403], [7.847, 3.464, 12.086], [9.181, 9.753, 9.887], [8.393, 5.034, 9.801], [2.416, 8.394, 9.306], [1.123, 1.442, 9.734], [6.567, 1.69, 14.937], [8.563, 2.838, 5.944], [2.923, 2.705, 11.208], [8.208, 5.837, 5.914], [7.116, 1.893, 9.988], [2.876, 1.287, 7.491], [1.603, 6.299, 17.716], [8.455, 3.114, 7.557], [5.592, 3.574, 5.809], [0.149, 9.683, 12.011], [9.53, 8.482, 6.153], [0.432, 0.506, 7.482], [6.58, 5.996, 5.867], [1.726, 0.815, 5.204], [3.246, 7.814, 10.56], [4.114, 5.325, 6.8], [0.811, 6.047, 8.493], [7.326, 1.817, 5.528], [8.252, 6.56, 10.446], [3.765, 0.494, 12.33], [4.184, 1.655, 11.332], [7.187, 0.52, 14.017], [1.43, 6.865, 7.241], [6.984, 2.213, 11.585], [1.761, 5.754, 6.09], [7.755, 4.878, 12.859], [0.808, 3.984, 10.206], [8.563, 4.352, 5.258], [9.53, 7.335, 11.091], [5.712, 1.647, 7.642], [4.882, 6.158, 11.815], [5.797, 2.002, 6.071], [6.14, 9.744, 14.052], [2.737, 7.598, 7.872], [9.898, 2.016, 5.562], [8.113, 2.852, 21.637], [9.586, 9.851, 23.022], [4.233, 1.047, 19.26], [9.588, 2.851, 23.022], [1.749, 8.101, 21.918], [6.978, 6.021, 17.658], [0.382, 4.599, 23.389], [2.862, 6.351, 21.634], [6.648, 4.981, 14.043], [5.583, 6.353, 21.44], [8.441, 1.102, 23.45], [3.19, 4.601, 23.448], [8.111, 6.354, 21.638], [6.756, 1.185, 19.861], [8.03, 4.255, 18.149], [0.315, 6.566, 19.275], [0.382, 8.102, 23.392], [1.466, 4.56, 19.793], [5.582, 9.851, 21.441], [5.692, 6.272, 19.299], [2.393, 5.824, 12.454], [7.718, 7.169, 16.148], [0.336, 2.85, 21.434], [5.63, 1.1, 23.397], [2.864, 2.851, 21.633], [8.442, 8.103, 23.45], [4.336, 2.85, 23.024], [9.779, 5.263, 18.152], [6.999, 1.102, 21.926], [3.189, 1.102, 23.447], [0.351, 7.491, 13.708], [4.165, 0.177, 15.709], [7.001, 4.602, 21.924], [4.33, 4.456, 19.668], [2.931, 4.699, 18.298], [5.325, 2.664, 19.265], [0.333, 9.85, 21.435], [6.873, 4.626, 19.809], [0.334, 6.352, 21.435], [8.442, 4.604, 23.449], [5.598, 10.091, 19.335], [6.997, 8.102, 21.927], [1.751, 4.599, 21.918], [6.389, 0.256, 17.562], [0.324, 2.673, 19.311], [5.697, 9.445, 16.254], [8.156, 7.48, 14.072], [4.333, 9.85, 23.025], [1.819, 8.095, 19.693], [4.613, 8.915, 17.879], [1.427, 1.083, 19.844], [2.77, 8.074, 17.653], [1.75, 1.101, 21.918], [9.587, 6.352, 23.021], [6.428, 8.093, 19.775], [5.631, 4.6, 23.394], [1.695, 5.228, 15.032], [4.334, 6.35, 23.024], [5.585, 2.85, 21.44], [3.479, 10.009, 13.99], [8.87, 3.428, 16.398], [7.748, 8.983, 16.597], [3.189, 8.101, 23.446], [0.722, 2.747, 15.048], [0.381, 1.102, 23.389], [6.536, 2.967, 17.558], [8.924, 2.856, 19.172], [9.862, 8.247, 18.904], [0.14, 4.363, 16.208], [2.861, 9.851, 21.634], [8.11, 9.852, 21.638], [5.629, 8.101, 23.399], [2.412, 1.561, 16.347], [2.065, 3.642, 13.538], [5.425, 2.522, 11.924], [-0.049, 0.677, 13.51], [1.296, 3.321, 17.571], [8.244, 1.239, 16.944], [5.457, 3.376, 15.545], [2.192, 6.967, 14.143], [0.526, 9.885, 19.101], [3.728, 8.11, 13.385], [1.881, 9.889, 17.607], [1.755, 0.218, 14.522], [3.58, 2.769, 14.686], [5.933, 7.322, 13.293], [8.65, 0.353, 14.724], [3.941, 3.22, 17.34], [4.093, 6.396, 18.082], [2.688, 8.081, 15.689], [10.075, 0.873, 18.098], [9.577, 6.184, 15.664], [5.838, 7.461, 15.523]]}, "notes_on_the_results": {"known_limit": "Where our DFT code holds a lanthanide's 4f shell in the core, it uses pslibrary's PAW files with an added f projector. That projector was set by agreement with VASP, so a repeat in VASP isn't wholly independent. "}, "run_times": ["melt and quench of 2 cells with the learned potential PET-MAD, 64 runs (165 atoms): 2,145 to 5,283 s each on 4 vCPUs (AMD EPYC, Intel Xeon).", "r²SCAN relaxation in our DFT code, 126 runs (165 atoms): 118 to 1,327 s each on 16 vCPUs (AMD EPYC, Intel Xeon).", "HSE06 single point in our DFT code, 4 runs (165 atoms): 868 to 1,175 s each on 16 vCPUs (AMD EPYC, Intel Xeon)."]}